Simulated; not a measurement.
{"material": "amorphous Ga₁₅Sb₁₃Te₇₂", "nominal_atomic_percent": {"Ga": 15.0, "Sb": 13.0, "Te": 72.0}, "how_its_cells_were_made": "A learned potential (a NEP) cooled 6 melts of about 100 atoms (starting temperature 1200 K) at 0.7 K/ps, under 0.3 GPa, and another, PET-MAD, annealed them. VASP, in r²SCAN+rVV10 without spin, then relaxed each glass's atoms and volume at 0 K. The melts were cooled under a load, which was chosen to bring six trial glasses near their measured densities. So fast a quench leaves more disorder than a real glass has, and the composition may really crystallise or unmix.", "cell": "Number 5 of 6. One cell's values scatter about the glass's.", "atoms_in_the_cell": {"Ga": 15, "Sb": 13, "Te": 72}, "structure": {"method": "A learned potential's quench, last relaxed in r²SCAN+rVV10 by our DFT code.", "cubic_cell_side_angstrom": 15.102, "positions_angstrom": {"Ga": [[1.14, 7.69, 12.67], [11.15, 10.13, 0.28], [8.6, 11.69, 13.01], [8.38, 0.98, 6.06], [3.13, 7.55, 0.19], [6.5, 8.42, 8.09], [14.37, 11.54, 5.32], [6.53, 14.54, 8.75], [2.81, 10.8, 14.2], [4.97, 4.76, 1.48], [12.08, 12.56, 12.27], [8.5, 6.02, 1.6], [9.13, 6.93, 5.25], [7.28, 3.56, 13.45], [11.15, 13.73, 5.04]], "Sb": [[12.77, 4.24, 2.2], [2.93, 9.22, 6.37], [7.81, 3.01, 9.93], [2.46, 12.53, 4.01], [4.28, 6.11, 10.66], [12.74, 6.11, 7.45], [5.69, 0.03, 12.29], [14.96, 4.21, 13.25], [5.4, 1.04, 1.58], [12.8, 1.1, 8.57], [9.19, 7.42, 12.96], [11.24, 8.69, 11.29], [1.3, 2.69, 2.43]], "Te": [[4.5, 14.27, 4.99], [8.27, 0.25, 10.65], [12.12, 8.12, 1.58], [13.77, 6.76, 12.69], [6.08, 12.33, 12.84], [14.24, 14.88, 2.51], [10.57, 11.31, 4.24], [7.93, 14.98, 3.7], [1.52, 11.74, 6.72], [2.52, 5.55, 13.46], [14.71, 1.21, 15.07], [7.42, 1.21, 14.73], [3.62, 6.62, 2.55], [10.11, 6.81, 8.92], [0.27, 5.82, 5.87], [13.77, 8.63, 8.46], [4.25, 13.98, 9.89], [7.85, 7.92, 3.21], [1.85, 12.45, 12.31], [4.76, 9.08, 13.95], [10.8, 3.15, 8.44], [12.35, 2.63, 14.96], [2.43, 1.02, 9.11], [5.2, 10.65, 8.27], [13.73, 14.08, 5.47], [4.18, 10.25, 3.78], [14.37, 13.27, 9.41], [9.21, 10.61, 10.65], [7.83, 4.88, 6.25], [3.76, 5.32, 7.94], [6.22, 1.64, 7.36], [6.89, 6.93, 10.22], [14.42, 4.72, 10.46], [0.46, 10.84, 10.28], [8.93, 3.58, 2.42], [0.95, 9.06, 14.97], [14.13, 14.3, 12.1], [3.31, 12.7, 0.94], [11.69, 6.57, 4.91], [8.64, 9.63, 14.71], [10.71, 6.26, 0.03], [2.29, 0.93, 5.76], [5.31, 6.87, 6.21], [9.92, 14.36, 7.29], [14.78, 10.57, 2.88], [11.56, 12.12, 9.76], [10.0, 3.11, 5.68], [15.08, 2.88, 8.33], [3.59, 2.89, 0.28], [7.53, 12.43, 7.56], [0.87, 8.16, 4.46], [2.88, 14.95, 13.75], [6.21, 12.4, 1.05], [13.83, 2.47, 4.07], [0.26, 5.2, 1.58], [1.79, 1.63, 11.83], [10.21, 13.6, 13.8], [10.85, 12.4, 1.46], [6.25, 3.26, 3.33], [9.55, 3.93, 12.19], [3.13, 3.32, 4.65], [2.63, 8.64, 10.68], [14.98, 12.6, 0.89], [1.23, 7.27, 8.29], [12.4, 10.15, 6.19], [12.19, 1.16, 11.3], [6.62, 5.76, 14.8], [6.45, 12.07, 3.9], [10.6, 0.35, 3.15], [9.05, 8.76, 7.26], [5.4, 3.21, 11.58], [12.78, 10.28, 13.33]]}}, "density": {"method": "The volume that VASP's r²SCAN+rVV10 gave after the learned potential's quench.", "known_error": "It was about 4% under the measured density in 32 chalcogenide glasses and films.", "g_per_cm3": 5.7}, "thermal_conductivity": {"method": "Calculated by the harmonic theory of Allen and Feldman, in r²SCAN+rVV10 without spin, by our plane-wave PAW DFT code. That relaxed the cell's atoms again at its volume, to 0.003 eV/Å, and found its force constants by perturbation theory, at 420 eV and Γ. They were interpolated to 4×4×4 wavevectors. The long-ranged forces of the Born charges are left out in this cell, and the levels there are smeared by 0.05 eV. A mode's diffusivity sums its couplings to the others by the heat flux, and we gave that sum's delta function a Gaussian's standard deviation of 0.29 meV, which is four spacings of the lower half of the modes. The modes have Bose–Einstein statistics, and the structure is frozen at every temperature. Anharmonicity, the long free paths of sound waves, any electrons' heat and a film's interfaces are left out.", "known_error": "It usually reads low, and it failed its check on changes. For about 35 chalcogenide glasses and films at room temperature, it gave a median of about 0.75 of the measured value, and 0.6 to 1.15 for eight in ten. Most bulk selenides read about 0.7, as did Ge₂Sb₂Te₅, the best-measured film, while one laboratory's films and two Te-rich glasses mostly read high. It followed the changes among bulk Ge–Ga–Se glasses, but among like tellurides it did worse than assuming none. Other temperatures are unchecked, and many such glasses soften or crystallise below 600 K.", "at_300_k_w_per_m_k": 0.135, "along_x_y_and_z_at_300_k_w_per_m_k": [0.134, 0.142, 0.129], "by_temperature_w_per_m_k": {"100 K": 0.127, "150 K": 0.132, "200 K": 0.134, "250 K": 0.135, "300 K": 0.135, "400 K": 0.135, "500 K": 0.136, "600 K": 0.136}, "notes_on_the_results": {"cautions": ["Its response to a field was very uneven, or off by over 10% by the program's estimate, so it was run again without the field."]}}, "run_times": ["r²SCAN+rVV10 relaxation, perturbation theory with a field and Allen–Feldman sums in our DFT code (100 atoms): 5,710 s on 16 vCPUs (AMD EPYC).", "r²SCAN+rVV10 relaxation, perturbation theory and Allen–Feldman sums in our DFT code (100 atoms): 4,598 s on 16 vCPUs (AMD EPYC)."]}